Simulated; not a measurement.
{"formula": "Ba2FeSbS5", "space_group": "Pnma", "property": "Bader charges", "method": {"name": "r²SCAN+rVV10, with Bader's analysis of the density", "program": "our DFT code", "known_error": "In our tests on over 100 crystals, our DFT code's and VASP's mean charges of an element differed by 0.01 e in the median, and by about 0.3 e at most, in perchlorates, where our DFT code's match a calculation with all the electrons."}, "notes": ["Sites are numbered by element in the order of the structure's list, and are given only where an element's atoms differ by 0.05 e or more.", "A Bader charge is not an oxidation state: in a salt it's usually smaller, and in an alloy it also counts how the atoms share the space.", "Our own script averages the atoms' charges, and gives any maximum of the density on a bond between two like atoms of a non-metal or metalloid to those atoms.", "The values leave out spin–orbit coupling.", "The remaining notes are on the crystal's structure and ground state.", "Without a U, the gap in r²SCAN+rVV10 of a compound with moments on an open d shell can be several times too narrow.", "r²SCAN+rVV10 can choose the wrong magnetic order, or give one to a crystal that really has none."], "structure": {"cell": {"a": 12.097, "b": 8.847, "c": 8.906}, "sites": [["Ba", "8d", 0.1768, 0.0075, 0.12], ["Fe", "4c", 0.4051, 0.25, 0.3282], ["Sb", "4c", 0.4781, 0.25, 0.9792], ["S", "4c", 0.0063, 0.25, 0.9665], ["S", "4c", 0.2256, 0.25, 0.3841], ["S", "4c", 0.2893, 0.25, 0.8815], ["S", "8d", 0.0543, 0.5489, 0.678]], "relaxed_in": "r²SCAN+rVV10", "starting_structure": "a measured one from the Crystallography Open Database"}, "values": {"mean_charges_e": {"Ba": 1.51, "Fe": 1.13, "Sb": 1.29, "S": -1.09}, "charges_of_unlike_sites_e": {"S1": -1.13, "S2": -1.18, "S3": -1.13, "S4": -1.0}, "mean_basin_volumes_Å3": {"Ba": 26.6, "Fe": 11.4, "Sb": 22.5, "S": 30.2}}, "ground_state": {"method": "r²SCAN+rVV10", "program": "our DFT code", "energy_above_hull_meV_per_atom": 0, "magnetic_order": "antiferromagnetic"}, "run_times": {"this_property": ["Our DFT code, r²SCAN+rVV10 single point with Bader charges (72 atoms, 24 k-points, spin-polarised): 8.1 min on 16 vCPUs (AMD EPYC)."]}}